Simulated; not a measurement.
{"material": "amorphous SiO₂/largely crystalline HfO₂ with an oxide layer of 50% Ga and 50% Sn", "family": "dipole layers between amorphous silica and largely crystalline hafnia", "design": {"dopant": "Sn", "codopant": "Ga", "share": 50}, "added_cations_1e14_per_cm2": {"Ga": 3.63, "Sn": 3.63}, "method": "Learned potentials made this structure. NEP89 quenched the two films, and PET-MAD relaxed them, and then, with every mass set to 25 u, melted the middle of the stack at 5000 K, held it at 3200 K for 4.5 ps, cooled it to 1400 K in 9 ps and then to 100 K, and relaxed it. r²SCAN at 500 eV (PAW, Γ point, dipole correction) then relaxed it for up to 12 steps, towards 0.12 eV/Å. Atoms tagged 0 stayed where the potentials put them, and those tagged 2 moved as one body. The undoped stacks' and crystalline oxides' values were calculated beforehand in the DFT code, with the same PAW files. A threshold shift is the vacuum step of a blank, which is the same stack with a layer of HfO₂, less this stack's.", "check_against_measurements": "This method missed its check: for six elements, differences between mean shifts were 0.32 V off, where 0.25 was allowed and predicting no change gives 0.44. That supports a large change's direction, and not its size. The other quantities are unchecked. No measured shift was compared for Ga. No measured shift was compared for Sn.", "limits": "There is no silicon channel, gate metal or fixed charge, and the layer was put at the interface by hand. The potentials have no explicit long-range electrostatics. PET-MAD's energies favour large dipoles more than r²SCAN's do, so it probably exaggerates differences between layers. The slab's free faces can set its gap. The melt's height is fixed by an assumed volume for each oxide, which the added thickness mostly repeats.", "note": "This is one small glass. Its step scatters from glass to glass by 0.6 to 1.2 V, depending on the layer, so only the mean of many is a prediction. A state's shares are as the DFT code divides it among the atoms, and another division would give other shares.", "zero_of_the_shifts": "The blank only adds HfO₂ to HfO₂, which should shift nothing, yet its vacuum step lies 0.26 ± 0.05 V from that of the stack with no layer, for an unknown cause. So the zero of these shifts is unsure by about that much, and those from the blank were mostly more negative than the measured ones.", "threshold_shift_of_all_cells_V": {"mean": 0.035, "standard_error": 0.071, "cells": 122, "mean_from_the_stack_with_no_layer": 0.296}, "r2SCAN": {"vacuum_step_hafnia_less_silica_eV": -1.804, "slab_gap_eV": 3.447, "highest_filled_state_shares": {"O": 0.96, "Si": 0.01, "Hf": 0.02, "Ga": 0.0, "Sn": 0.02}, "lowest_empty_state_shares": {"O": 0.57, "Si": 0.02, "Hf": 0.09, "Ga": 0.06, "Sn": 0.27}, "threshold_shift_V": 0.381, "largest_force_left_eV_per_angstrom": 0.048, "dopants": {"Ga": {"effective_coordination_number": 3.74, "oxygen_bond_angstrom": 1.853, "share_of_its_oxygens_on_Si": 0.33, "share_of_its_oxygens_on_Hf": 0.67}, "Sn": {"effective_coordination_number": 4.83, "oxygen_bond_angstrom": 2.004, "share_of_its_oxygens_on_Si": 0.17, "share_of_its_oxygens_on_Hf": 0.78}}, "Si_O_Si_bridges": 41, "oxygens_on_one_Si": 14, "O_O_bonds": 0}, "structure_from_the_learned_potentials": {"cell_angstrom": [10.5, 10.5, 29.0], "elements": "O O Si O O O O O O Si Si O Si Si Si O O O Si O O O Si O O O Si Si O O Si O O O Si O Si O O Si O O O O O Si O Si O Si Si O O Si Si Si O O O O O Si O O O O Si Si O O O O Hf Hf O Hf O O Hf O Hf O O Hf Hf O Hf O Hf O O O O O O Hf O O O O O Hf O Hf O O Hf Hf O O Hf O O O O O O O O O Hf O O O O Hf O O Hf Hf Hf O O Hf O Hf Hf O O O O O Hf O O O O O O Ga O Ga O Sn Sn O Ga O O Sn Sn O O Ga O O", "tags": "1000010001111101010001000001111010010001110111011001110010010001001010101112121211112221212222111111221111212121222121221211221211112222222211221111111111111111111111", "positions_angstrom": [[5.539, 4.596, 10.163], [2.27, 1.735, 8.378], [4.449, 5.534, 6.181], [8.019, 7.15, 5.188], [8.524, 3.012, 6.412], [0.198, 5.012, 10.535], [5.318, 6.712, 5.44], [0.569, 9.319, 8.628], [6.514, 10.289, 7.678], [2.978, 0.771, 9.463], [1.531, 0.54, 16.39], [5.946, 8.795, 9.874], [1.841, 1.325, 12.299], [8.81, 8.56, 12.932], [6.81, 8.898, 8.496], [7.715, 1.259, 15.636], [5.598, 1.404, 5.815], [8.341, 9.029, 9.101], [6.651, 0.181, 6.08], [6.735, 7.722, 7.386], [9.37, 0.597, 7.832], [1.202, 9.657, 15.65], [8.494, 4.187, 7.525], [1.124, 5.967, 8.304], [9.398, 8.479, 6.879], [2.342, 7.92, 7.157], [1.857, 1.486, 6.79], [9.425, 4.149, 10.113], [4.525, 1.119, 9.643], [3.108, 0.931, 16.255], [7.854, 2.442, 11.722], [7.057, 4.287, 8.225], [7.103, 3.811, 12.359], [2.818, 5.676, 6.086], [5.484, 4.293, 8.57], [2.897, 0.63, 13.302], [4.62, 2.615, 6.313], [8.17, 0.663, 5.643], [8.886, 5.684, 7.109], [5.914, 9.106, 11.498], [8.878, 7.177, 13.778], [6.095, 6.148, 12.175], [1.88, 10.378, 6.558], [4.703, 8.356, 12.224], [9.257, 2.836, 11.053], [1.544, 5.602, 9.843], [4.791, 5.529, 7.776], [3.161, 3.789, 11.466], [5.557, 0.185, 11.842], [1.972, 9.331, 7.792], [1.638, 6.504, 6.837], [8.132, 5.129, 10.455], [0.364, 1.042, 12.84], [6.7, 5.022, 11.255], [9.27, 1.555, 6.508], [6.573, 7.714, 5.766], [1.907, 6.949, 10.672], [0.367, 1.914, 6.231], [4.869, 4.063, 5.581], [6.823, 1.989, 10.569], [4.868, 2.918, 7.915], [9.285, 6.987, 6.226], [3.149, 9.836, 8.784], [7.923, 1.572, 13.044], [9.59, 3.572, 8.553], [6.321, 9.27, 5.293], [5.31, 1.519, 10.958], [9.541, 9.507, 8.135], [2.118, 0.688, 10.82], [3.066, 2.214, 5.993], [3.428, 5.088, 12.331], [0.346, 6.641, 5.835], [4.817, 4.066, 19.706], [0.16, 6.987, 18.348], [7.319, 8.429, 18.964], [3.198, 0.745, 22.275], [6.774, 0.416, 20.241], [8.448, 9.837, 21.796], [4.925, 0.172, 19.516], [6.697, 7.432, 23.809], [9.686, 1.386, 14.347], [3.061, 0.42, 20.145], [7.632, 8.444, 16.079], [8.552, 4.744, 19.428], [10.198, 5.993, 22.286], [3.194, 4.618, 23.76], [8.452, 3.328, 23.382], [8.276, 3.082, 18.411], [4.95, 8.58, 23.38], [5.493, 9.754, 15.015], [1.45, 7.109, 21.994], [4.947, 1.863, 21.989], [4.949, 7.111, 21.991], [3.196, 9.869, 23.743], [1.91, 8.136, 18.893], [8.455, 9.812, 19.708], [0.051, 7.177, 16.229], [10.081, 8.661, 19.367], [10.245, 5.845, 20.09], [8.846, 9.825, 14.029], [10.197, 7.431, 23.809], [3.198, 5.992, 22.286], [4.511, 8.805, 18.795], [1.642, 4.418, 19.744], [5.814, 0.19, 17.615], [3.076, 3.157, 19.94], [6.697, 5.995, 22.283], [4.324, 6.596, 13.088], [10.202, 2.178, 23.802], [5.483, 2.283, 19.024], [8.448, 8.582, 23.381], [6.686, 5.175, 19.955], [8.453, 4.587, 21.803], [1.452, 1.862, 21.984], [1.444, 9.834, 21.796], [10.203, 0.609, 20.179], [6.7, 9.874, 23.752], [2.968, 7.419, 16.454], [4.954, 9.835, 21.797], [10.203, 4.621, 23.76], [1.36, 9.863, 19.667], [3.198, 2.175, 23.809], [8.845, 6.022, 17.813], [1.096, 0.574, 18.017], [4.944, 4.585, 21.803], [4.948, 3.328, 23.384], [1.648, 5.668, 18.156], [6.699, 4.621, 23.754], [3.478, 6.919, 18.256], [6.147, 8.667, 17.47], [7.177, 3.161, 14.51], [3.324, 5.826, 20.16], [8.447, 7.112, 21.992], [10.2, 0.743, 22.276], [6.698, 2.181, 23.805], [1.448, 8.578, 23.38], [6.698, 0.746, 22.277], [3.201, 7.429, 23.812], [10.198, 9.872, 23.751], [8.45, 1.862, 21.989], [0.458, 1.628, 15.864], [8.61, 0.585, 18.112], [1.451, 3.327, 23.382], [1.448, 4.583, 21.801], [4.263, 4.828, 17.922], [9.148, 3.258, 14.536], [7.398, 8.796, 12.144], [5.483, 6.854, 17.362], [4.61, 5.751, 14.792], [10.019, 1.742, 18.589], [6.217, 3.27, 16.404], [1.627, 7.916, 15.375], [2.128, 7.476, 13.61], [4.277, 0.8, 14.649], [8.652, 6.708, 15.703], [0.046, 3.336, 19.261], [7.291, 10.028, 15.004], [1.954, 2.94, 12.132], [10.118, 8.586, 11.978], [5.504, 5.142, 16.375], [6.967, 1.834, 17.615], [2.674, 4.412, 10.001], [4.405, 2.724, 11.552], [1.138, 7.678, 12.107], [7.309, 5.275, 15.343], [5.41, 2.259, 14.134]]}, "structure_after_r2SCAN": {"cell_angstrom": [10.5, 10.5, 29.0], "elements": "O O Si O O O O O O Si Si O Si Si Si O O O Si O O O Si O O O Si Si O O Si O O O Si O Si O O Si O O O O O Si O Si O Si Si O O Si Si Si O O O O O Si O O O O Si Si O O O O Hf Hf O Hf O O Hf O Hf O O Hf Hf O Hf O Hf O O O O O O Hf O O O O O Hf O Hf O O Hf Hf O O Hf O O O O O O O O O Hf O O O O Hf O O Hf Hf Hf O O Hf O Hf Hf O O O O O Hf O O O O O O Ga O Ga O Sn Sn O Ga O O Sn Sn O O Ga O O", "tags": "1000010001111101010001000001111010010001110111011001110010010001001010101112121211112221212222111111221111212121222121221211221211112222222211221111111111111111111111", "positions_angstrom": [[5.555, 4.571, 10.164], [2.27, 1.735, 8.378], [4.449, 5.534, 6.181], [8.019, 7.15, 5.188], [8.524, 3.012, 6.412], [0.235, 4.995, 10.536], [5.318, 6.712, 5.44], [0.569, 9.319, 8.628], [6.514, 10.289, 7.678], [3.014, 0.776, 9.446], [1.648, 0.55, 16.343], [5.959, 8.758, 9.881], [1.921, 1.305, 12.299], [8.894, 8.525, 12.887], [6.81, 8.898, 8.496], [7.844, 1.244, 15.592], [5.598, 1.404, 5.815], [8.341, 9.033, 9.1], [6.651, 0.181, 6.08], [6.735, 7.722, 7.386], [9.37, 0.597, 7.832], [1.302, 9.66, 15.623], [8.494, 4.187, 7.525], [1.124, 5.967, 8.304], [9.398, 8.479, 6.879], [2.342, 7.92, 7.157], [1.857, 1.486, 6.79], [9.458, 4.139, 10.111], [4.571, 1.095, 9.613], [3.229, 0.922, 16.22], [7.903, 2.394, 11.686], [7.057, 4.287, 8.225], [7.14, 3.763, 12.324], [2.818, 5.676, 6.086], [5.484, 4.293, 8.57], [2.981, 0.598, 13.294], [4.62, 2.615, 6.313], [8.17, 0.663, 5.643], [8.886, 5.684, 7.109], [5.965, 9.07, 11.503], [8.994, 7.157, 13.758], [6.146, 6.118, 12.162], [1.88, 10.378, 6.558], [4.777, 8.332, 12.28], [9.303, 2.818, 11.037], [1.577, 5.574, 9.828], [4.791, 5.529, 7.776], [3.198, 3.762, 11.452], [5.606, 0.154, 11.827], [1.972, 9.331, 7.792], [1.638, 6.504, 6.837], [8.164, 5.112, 10.451], [0.448, 0.986, 12.819], [6.734, 4.986, 11.239], [9.27, 1.555, 6.508], [6.573, 7.714, 5.766], [1.976, 6.913, 10.65], [0.367, 1.914, 6.231], [4.869, 4.063, 5.581], [6.862, 1.951, 10.541], [4.868, 2.918, 7.915], [9.285, 6.987, 6.226], [3.149, 9.836, 8.784], [7.996, 1.528, 13.009], [9.59, 3.572, 8.553], [6.321, 9.27, 5.293], [5.349, 1.483, 10.934], [9.541, 9.507, 8.135], [2.19, 0.696, 10.818], [3.066, 2.214, 5.993], [3.471, 5.07, 12.303], [0.346, 6.641, 5.835], [4.984, 4.096, 19.682], [0.322, 7.025, 18.33], [7.488, 8.524, 18.788], [3.369, 0.759, 22.241], [6.938, 0.416, 20.209], [8.619, 9.85, 21.762], [5.089, 0.202, 19.478], [6.868, 7.445, 23.775], [9.786, 1.372, 14.319], [3.226, 0.428, 20.109], [7.767, 8.452, 16.003], [8.718, 4.767, 19.38], [10.369, 6.006, 22.252], [3.365, 4.632, 23.726], [8.622, 3.342, 23.348], [8.431, 3.15, 18.307], [5.12, 8.593, 23.346], [5.624, 9.727, 15.044], [1.62, 7.122, 21.96], [5.118, 1.877, 21.955], [5.119, 7.124, 21.957], [3.367, 9.882, 23.709], [2.066, 8.198, 18.787], [8.611, 9.828, 19.655], [0.185, 7.202, 16.213], [10.253, 8.668, 19.41], [10.416, 5.86, 20.051], [8.968, 9.807, 13.961], [10.367, 7.444, 23.775], [3.369, 6.005, 22.252], [4.674, 8.835, 18.741], [1.802, 4.444, 19.706], [5.929, 0.257, 17.57], [3.24, 3.191, 19.901], [6.868, 6.009, 22.249], [4.383, 6.548, 13.093], [10.373, 2.192, 23.768], [5.681, 2.324, 19.022], [8.619, 8.596, 23.347], [6.859, 5.199, 19.923], [8.624, 4.601, 21.769], [1.623, 1.876, 21.95], [1.614, 9.848, 21.762], [10.367, 0.642, 20.144], [6.871, 9.888, 23.718], [3.136, 7.439, 16.379], [5.124, 9.849, 21.763], [10.374, 4.634, 23.726], [1.52, 9.892, 19.634], [3.369, 2.189, 23.775], [9.005, 6.054, 17.79], [1.235, 0.596, 17.974], [5.115, 4.598, 21.769], [5.118, 3.341, 23.35], [1.811, 5.706, 18.127], [6.87, 4.635, 23.72], [3.634, 6.954, 18.194], [6.239, 8.735, 17.335], [7.269, 3.151, 14.456], [3.485, 5.857, 20.123], [8.618, 7.125, 21.958], [10.371, 0.757, 22.242], [6.869, 2.195, 23.771], [1.619, 8.592, 23.346], [6.869, 0.759, 22.243], [3.372, 7.442, 23.778], [10.368, 9.886, 23.717], [8.62, 1.876, 21.955], [0.585, 1.644, 15.809], [8.77, 0.632, 18.083], [1.622, 3.341, 23.348], [1.619, 4.597, 21.767], [4.438, 4.859, 17.902], [9.235, 3.238, 14.45], [7.459, 8.762, 12.136], [5.622, 6.892, 17.279], [4.757, 5.623, 14.739], [10.187, 1.768, 18.545], [6.332, 3.258, 16.348], [1.75, 7.923, 15.348], [2.211, 7.446, 13.586], [4.384, 0.752, 14.616], [8.792, 6.727, 15.689], [0.194, 3.36, 19.229], [7.421, 10.027, 14.921], [2.011, 2.923, 12.163], [10.187, 8.525, 11.914], [5.671, 5.15, 16.354], [7.125, 1.863, 17.57], [2.694, 4.367, 9.983], [4.441, 2.691, 11.529], [1.212, 7.637, 12.085], [7.476, 5.272, 15.361], [5.519, 2.195, 14.097]]}, "run_times": ["melt and quench of 2 cells with the learned potential PET-MAD, 64 runs (166 atoms): 2,485 to 5,979 s each on 4 vCPUs (AMD EPYC, Intel Xeon).", "r²SCAN relaxation, 128 runs (166 atoms): 150 to 1,558 s each on 16 vCPUs (AMD EPYC, Intel Xeon).", "HSE06 single point, 4 runs (166 atoms): 434 to 637 s each on 16 vCPUs (AMD EPYC)."]}